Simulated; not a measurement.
{"material": "amorphous La₅₈Hf₄₂ oxide", "nominal_atomic_percent": {"Hf": 15.5, "La": 21.4, "O": 63.1}, "how_its_cells_were_made": "The learned potential PET-MAD-S 1.6 cooled 6 melts of about 102 atoms (starting temperature 4300 to 4500 K) at 95 to 99 K/ps, with its pressure corrected to DFT's, to 45% of their starting temperature, and then to 300 K in a few ps. VASP, in r²SCAN+rVV10 without spin, then relaxed each glass's atoms and volume at 0 K. Springs kept the hot anions from pairing. So fast a quench leaves more disorder than a real glass has, and the composition may really crystallise or unmix.", "cell": "Number 6 of 6. One cell's values scatter about the glass's.", "atoms_in_the_cell": {"Hf": 15, "La": 22, "O": 63}, "structure": {"method": "A learned potential's quench, last relaxed in r²SCAN+rVV10 by our DFT code.", "cubic_cell_side_angstrom": 11.497, "positions_angstrom": {"Hf": [[4.51, 7.76, 2.88], [9.39, 10.41, 8.46], [11.47, 0.91, 9.83], [6.6, 7.07, 5.46], [3.68, 4.81, 1.89], [9.82, 4.19, 1.53], [2.26, 2.8, 4.54], [1.67, 1.3, 1.89], [8.32, 3.54, 5.67], [6.44, 5.22, 0.12], [6.56, 4.57, 8.41], [0.96, 6.49, 1.94], [7.04, 7.56, 9.53], [4.18, 2.11, 11.36], [4.77, 4.29, 5.68]], "La": [[2.45, 7.0, 5.38], [8.03, 10.41, 4.5], [7.29, 1.31, 10.17], [1.47, 9.96, 7.78], [9.63, 3.82, 9.12], [9.67, 11.49, 1.2], [6.29, 1.37, 6.66], [10.77, 5.45, 4.45], [1.18, 3.98, 11.05], [5.88, 10.77, 1.22], [5.28, 9.88, 7.86], [2.29, 9.91, 0.13], [3.52, 11.02, 4.88], [7.01, 2.57, 2.59], [0.97, 4.55, 7.3], [3.3, 6.83, 9.14], [11.19, 7.73, 10.26], [0.05, 9.56, 3.47], [3.07, 1.9, 8.14], [10.96, 0.98, 5.58], [9.54, 7.46, 7.08], [8.18, 7.33, 2.22]], "O": [[10.04, 4.23, 6.55], [5.29, 6.18, 1.71], [2.72, 3.02, 1.27], [6.72, 5.19, 6.34], [0.93, 10.91, 1.82], [10.58, 10.63, 10.43], [4.21, 9.04, 1.42], [0.95, 5.85, 9.33], [1.35, 2.27, 6.27], [10.98, 8.85, 8.29], [8.52, 6.93, 4.88], [10.94, 0.15, 7.89], [1.85, 8.54, 9.83], [7.5, 11.29, 8.3], [0.61, 7.31, 3.75], [3.28, 8.31, 7.36], [7.83, 4.8, 1.48], [5.08, 3.85, 0.72], [9.19, 9.31, 2.46], [9.03, 3.92, 3.82], [6.37, 8.29, 3.69], [7.2, 3.84, 10.25], [3.16, 3.26, 10.04], [8.5, 1.57, 5.6], [0.41, 2.82, 9.0], [3.32, 0.47, 0.68], [1.42, 4.63, 4.9], [0.13, 6.62, 6.42], [0.64, 8.16, 0.93], [0.39, 1.63, 0.24], [9.18, 9.76, 6.53], [3.9, 2.36, 5.77], [6.65, 7.94, 7.2], [2.87, 6.49, 2.89], [5.96, 1.51, 0.69], [6.39, 3.11, 4.92], [3.86, 4.02, 3.76], [3.55, 11.29, 7.21], [5.15, 3.43, 7.62], [10.27, 4.67, 11.17], [7.76, 10.95, 0.02], [9.54, 1.68, 9.9], [1.81, 0.1, 9.51], [4.86, 6.3, 4.81], [5.33, 8.59, 9.72], [10.17, 6.27, 2.16], [4.92, 1.17, 9.64], [1.1, 10.55, 5.38], [8.17, 5.97, 8.61], [7.08, 0.26, 2.89], [8.66, 8.65, 9.25], [3.08, 1.17, 3.39], [0.67, 2.02, 3.51], [9.06, 2.3, 1.47], [7.79, 3.06, 7.74], [5.6, 5.87, 9.7], [3.3, 5.26, 6.95], [2.4, 5.75, 0.55], [10.1, 11.34, 3.81], [7.4, 7.06, 11.42], [5.88, 10.84, 5.64], [3.43, 8.83, 4.19], [0.34, 4.5, 1.99]]}}, "density": {"method": "The volume that VASP's r²SCAN+rVV10 gave after the learned potential's quench.", "known_error": "It was 4% from the measured density (root mean square) in 45 oxide glasses and dense films.", "g_per_cm3": 7.37}, "thermal_conductivity": {"method": "Calculated by the harmonic theory of Allen and Feldman, in r²SCAN+rVV10 without spin, by our plane-wave PAW DFT code. That relaxed the cell's atoms again at its volume, to 0.003 eV/Å, and found its force constants by perturbation theory, at 500 eV and Γ. They were interpolated to 4×4×4 wavevectors, with the long-ranged forces of the Born charges. A mode's diffusivity sums its couplings to the others by the heat flux, and we gave that sum's delta function a Gaussian's standard deviation of 0.91 meV, which is four spacings of the lower half of the modes. The modes have Bose–Einstein statistics, and the structure is frozen at every temperature. Anharmonicity, the long free paths of sound waves, any electrons' heat and a film's interfaces are left out.", "known_error": "It usually reads low, and it failed its check on films. For about 55 bulk oxide glasses at room temperature, it gave a median 0.8 of the measured value, and 0.65 to 1.1 for eight in ten. About a quarter of those were measured as diffusivities, which we multiplied by our own heat capacities. For 19 oxide and nitride films the median was 0.8 too, but that range was 0.5 to 1.6, and it predicted the changes between one laboratory's films no better than assuming none. In–Zn and In–Ga–Zn oxides read 0.45 to 0.75, and no oxide of Hf or Zr could be checked. Other temperatures are nearly unchecked, and the cold values can be much lower still, as Si₃N₄'s was at 100 K.", "at_300_k_w_per_m_k": 0.731, "along_x_y_and_z_at_300_k_w_per_m_k": [0.714, 0.74, 0.739], "by_temperature_w_per_m_k": {"100 K": 0.403, "150 K": 0.536, "200 K": 0.628, "250 K": 0.689, "300 K": 0.731, "400 K": 0.78, "500 K": 0.807, "600 K": 0.822}}, "dielectric_response": {"method": "Perturbation theory in r²SCAN+rVV10 by our DFT code, on a shifted 2×2×2 mesh, with the ions' part from the harmonic modes at Γ. One soft mode can dominate that part in a cell.", "known_error": "These weren't themselves checked against measurements. In 356 oxide cells both constants were a median 2% above those of a method in VASP, whose static constant erred by about 25% against measured oxides. That one was 1.6 to 1.8 times too high for five of nine films with much La or Zr, and only 0.4 to 0.6 of the four highest measured constants, those of Nb₂O₅, SrTa₂O₆, LaLuO₃ and a bismuth borate.", "electronic_dielectric_constant": 4.25, "static_dielectric_constant": 24.6, "mean_born_charges_e": {"Hf": 4.79, "La": 4.12, "O": -2.58}}, "run_times": ["r²SCAN+rVV10 relaxation, perturbation theory with a field and Allen–Feldman sums in our DFT code (100 atoms): 951 s on 16 vCPUs (AMD EPYC)."]}